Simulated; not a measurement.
{"material": "amorphous SiO₂", "defect": "H in place of O", "method": "These results are calculated by density functional theory, in the hybrid HSE06 unless a key names another functional. The film is modelled by 6 periodic cells, with no surface, which were chosen from 12 for a low energy, a wide gap and few dangling bonds. First the learned potential PET-MAD-S 1.6 quenched them from the melt at about 80 K/ps, with springs to keep hot anions from pairing. r²SCAN then aged each by keeping whichever of over 100 local disturbances lowered it, and r²SCAN+rVV10 relaxed it to zero stress. Plain r²SCAN then relaxed its atoms once more. Each site is a random O atom of a cell. The film only relaxes about the defect, and isn't melted or annealed with it, so an impurity that was there during growth may be bonded otherwise. Our plane-wave PAW DFT code relaxed each charge at fixed volume and spin, first in r²SCAN (500 eV) from distorted starts and from the neighbouring charges' structures, and then in HSE06 (450 eV) from the best of those, at the k-point (¼, ¼, ¼), with Γ too for the band edges. Spin–orbit coupling and zero-point motion are left out. Charged cells have Kumagai and Oba's correction, and vertical levels that of Gake et al., both in our own code, with the film's dielectric constants from perturbation theory in r²SCAN, at Γ in one to three of its cells.", "known_error": "In our tests, mostly on vacancies, H and main-group guests in oxides and nitrides, a site's thermodynamic level in HSE06 moved by 0.05 eV in VASP at the same structures (root mean square), by 0.2 in a cell four times as large, and by 0.2 with 60% more starts, which moved a mean of six sites by 0.1. Most hardly moved, and a few by 1 eV or more. Those starts moved HSE06's vertical levels by 0.4 eV, and formation energies in both HSE06 and r²SCAN by 0.2, apart from two sites in Si₃N₄. Where we compared them, HSE06's gaps of such cells lay from about 1.5 eV under measured ones (SiO₂ and AlN) to about 1 over (Nb₂O₅), so whether a level near an edge is in a real film's gap isn't settled.", "check_against_measurements": "In HSE06, eleven vertical levels in amorphous oxides were 0.9 eV from measured absorption, photoemission and detrapping energies (root mean square), which misses our bar of 0.6, though an absorption also has the attraction that these leave out. The error in a change was 1.2 eV, against 2.1 for predicting none. HSE06's thermodynamic levels in two silicate glasses failed against redox potentials in melts: under 80% of pairs were in order, and changes were worse than predicting none. A melt compensates each charge and these cells don't, and the errors follow the defect's charge, by about 1 eV for each unit.", "warnings": ["Some of these results are doubtful; see the notes after them."], "definitions": "A level is the Fermi level at which two relaxed charges are equal in energy, whatever barrier lies between them. A vertical level keeps the atoms of its first charge, and has no attraction between electron and hole. Each method's edges are its own highest filled and lowest empty levels of the same cell with nothing added. They can be tail states, and they and the film's own traps can lie on the miscoordinated atoms that a fast quench leaves. U is the level at which a charge gains an electron less that at which it loses one. It is given only at sites where every carrier is on or beside the defect, so its mean needn't be the difference of the mean levels. A carrier counts as spread if under about half of it lies in a sphere of 15 atoms' volume. So small a cell can't hold a shallow, hydrogen-like state. A state with no unpaired electron is spin-restricted. Each method has its own state of each charge, which is the lowest that it found, except that one with a spread carrier has to be 0.7 eV lower to count, and one with a carrier trapped elsewhere 0.5 eV. Charges that weren't tried can be lower, as the film itself can trap further carriers. A bond is any contact within 0.45 Å of the covalent radii's sum that no third atom bridges at over 80°. Formation energies have the Fermi level at the method's own valence edge, and exchange atoms with H₂ molecules and O₂ molecules. They leave out what the glass itself gained, where undoing the defect shows a gain. An atom's spin or share is that in its Voronoi cell.", "charges_tried": ["+1", "0", "−1"], "site": "3 of 6", "place_angstrom": [3.7, 2.53, 2.79], "bonds_of_the_O_that_was_there_in_r2scan": "Si at 1.62, Si at 1.62 Å", "the_host_cells_atoms_by_number_of_bonds_in_r2scan": {"O": {"2": 72}, "Si": {"4": 36}}, "structure_before_relaxing_made_from_the_r2scan_host": {"lattice_angstrom": [[11.573, 0.278, -0.173], [0.278, 11.647, -0.398], [-0.173, -0.398, 12.012]], "positions_angstrom": {"O1": [11.55, 1.8, 0.83], "O2": [6.22, 11.76, 7.34], "O3": [9.06, 4.94, 7.55], "O4": [9.46, 1.67, 4.5], "O5": [2.82, 9.29, 10.07], "O6": [7.83, 0.16, 9.58], "O7": [5.97, 9.45, 3.18], "O8": [5.04, 8.09, 9.3], "O9": [9.36, 8.62, 0.98], "O10": [10.92, 0.62, 6.37], "O11": [7.13, 5.08, 9.16], "O12": [0.29, 8.32, 0.13], "O13": [6.18, 2.17, 6.28], "O14": [11.46, 4.52, 8.47], "O15": [6.84, 6.25, 6.73], "O16": [9.42, 6.23, 2.07], "O17": [9.95, 2.42, 8.13], "O18": [7.97, 3.73, 5.26], "O19": [4.25, 6.67, 6.3], "O20": [4.4, 7.66, 2.12], "O21": [3.64, 11.32, 11.55], "O22": [7.16, 9.54, 8.37], "O23": [1.06, 10.72, 11.32], "O24": [9.03, 8.34, 3.58], "O25": [0.81, 1.28, 8.5], "O26": [10.84, 4.31, 1.14], "O27": [2.21, 3.88, 9.85], "O28": [11.27, 8.5, 5.04], "O29": [9.69, 3.98, 3.41], "O30": [7.28, 8.12, 10.61], "O31": [9.84, 0.25, 11.17], "O32": [7.1, 7.46, 2.0], "O33": [9.38, 9.54, 9.69], "O34": [6.67, 11.41, 4.75], "O35": [1.03, 6.26, 1.43], "O36": [5.77, 2.05, 1.22], "O37": [2.91, 9.65, 0.79], "O38": [0.55, 5.64, 10.83], "O39": [10.62, 11.47, 8.32], "O40": [3.81, 9.52, 7.5], "O41": [4.88, 0.26, 3.14], "O42": [10.87, 10.9, 0.81], "O43": [11.3, 9.16, 2.58], "O44": [2.97, 0.24, 9.46], "O45": [2.83, 4.79, 7.46], "O46": [3.2, 2.32, 7.94], "O47": [2.83, 7.27, -0.07], "O48": [8.33, 0.5, 6.56], "O49": [5.54, 6.06, 10.92], "O50": [5.14, 8.74, -0.09], "O51": [2.07, 9.24, 5.57], "O52": [10.55, 3.68, 5.95], "O53": [6.18, 2.53, 3.71], "O54": [4.28, 10.4, 4.9], "O55": [2.76, 7.27, 8.41], "O56": [4.34, 1.89, 10.96], "O57": [8.51, 7.28, 8.47], "O58": [1.81, 7.33, 3.75], "O59": [1.57, 6.69, 6.22], "O60": [5.64, 11.17, 9.85], "O61": [9.91, 10.68, 4.3], "O62": [0.06, 3.0, 11.02], "O63": [4.72, 4.18, 9.17], "O64": [2.75, 4.99, 2.92], "O65": [5.87, 7.0, 4.3], "O66": [11.7, 5.56, 3.37], "O67": [1.82, 3.33, 1.11], "O68": [5.49, 4.56, 5.28], "O69": [2.43, 0.01, 6.89], "O70": [6.23, 3.59, 11.29], "O71": [4.28, 4.17, 0.85], "Si72": [10.28, 3.91, 7.55], "Si73": [9.55, 11.15, 9.48], "Si74": [2.54, 10.13, 11.44], "Si75": [1.23, 6.99, 0.02], "Si76": [10.85, 9.31, 1.02], "Si77": [2.36, 0.97, 8.18], "Si78": [3.82, 8.29, 0.74], "Si79": [5.73, 7.65, 10.69], "Si80": [1.28, 7.89, 5.18], "Si81": [9.57, 0.42, 5.51], "Si82": [10.37, 9.19, 3.91], "Si83": [8.11, 8.6, 9.3], "Si84": [7.85, 5.89, 7.96], "Si85": [3.59, 8.6, 8.82], "Si86": [5.63, 6.13, 5.65], "Si87": [6.75, 11.07, 8.69], "Si88": [8.7, 7.67, 2.13], "Si89": [5.91, 4.7, 10.13], "Si90": [0.65, 4.19, 10.08], "Si91": [2.87, 6.34, 7.09], "Si92": [5.47, 10.8, 3.89], "Si93": [10.89, 1.11, 7.92], "Si94": [5.82, 7.87, 2.92], "Si95": [3.24, 10.19, 6.12], "Si96": [6.72, 0.65, 6.44], "Si97": [4.03, 0.35, 10.66], "Si98": [0.32, 3.05, 0.6], "Si99": [9.45, 3.27, 4.8], "Si100": [10.43, 5.05, 2.49], "Si101": [5.29, 3.13, 0.09], "Si102": [1.47, 5.98, 2.95], "Si103": [3.26, 3.78, 8.63], "Si104": [3.12, 3.77, 1.92], "Si105": [5.14, 1.8, 2.71], "Si106": [6.44, 3.27, 5.12], "Si107": [11.2, 0.36, 0.21], "H108": [3.7, 2.53, 2.79]}}, "gap_in_hse06_ev": 7.48, "gap_in_r2scan_ev": 6.37, "levels": [{"charges": "+1/0", "above_valence_edge_in_hse06_ev": 4.79, "below_conduction_edge_in_hse06_ev": 2.69, "above_valence_edge_in_r2scan_ev": 3.83, "notes_on_hse06": ["Here the spin changes on the atoms beside the H, and hardly on the H itself."]}, {"charges": "0/−1", "above_valence_edge_in_hse06_ev": 4.95, "below_conduction_edge_in_hse06_ev": 2.52, "above_valence_edge_in_r2scan_ev": 4.17, "notes_on_hse06": ["Here the spin changes on the atoms beside the H, and hardly on the H itself."]}], "vertical_levels": [{"from_charge": "0", "to_charge": "+1", "above_valence_edge_in_hse06_ev": 2.18, "below_conduction_edge_in_hse06_ev": 5.3}, {"from_charge": "0", "to_charge": "−1", "above_valence_edge_in_hse06_ev": 7.45, "below_conduction_edge_in_hse06_ev": 0.03}, {"from_charge": "−1", "to_charge": "0", "above_valence_edge_in_hse06_ev": 2.79, "below_conduction_edge_in_hse06_ev": 4.68}], "u_by_charge_in_hse06_ev": {"0": 0.17}, "states_in_hse06": [{"charge": "+1", "unpaired_electrons": 0, "lowest_of_the_charges_tried_at_fermi_levels": "below 4.79 eV", "formation_energy_in_hse06_ev": 1.92, "formation_energy_in_r2scan_ev": 2.93, "correction_included_in_hse06_ev": 0.34, "bonds_of_the_added_H": "Si at 1.48 Å", "other_minima": [{"uncorrected_energy_over_this_in_hse06_ev": 0.09, "unpaired_electrons": 0}], "unpaired_electrons_tried_in_either_method": [0], "starts": {"HSE06": 2, "r²SCAN": 13}, "largest_force_ev_per_angstrom": 0.034, "relaxed_positions_of_atoms_that_moved_over_0.15_angstrom": {"O9": [9.47, 8.41, 1.06], "O12": [0.44, 7.9, 0.54], "O13": [6.38, 2.27, 6.3], "O16": [9.18, 5.98, 2.13], "O18": [8.05, 3.8, 5.0], "O24": [9.05, 8.17, 3.64], "O29": [10.04, 3.75, 3.37], "O31": [9.76, 0.12, 11.29], "O35": [1.8, 5.78, 1.39], "O36": [5.65, 2.15, 1.24], "O38": [0.67, 5.45, 10.93], "O39": [10.72, 11.51, 8.45], "O42": [10.99, 10.66, 0.76], "O43": [11.31, 9.14, 2.73], "O47": [2.97, 7.3, -0.16], "O61": [9.83, 10.57, 4.41], "O62": [0.08, 2.84, 11.0], "O64": [2.64, 4.68, 3.23], "O66": [11.59, 5.79, 3.13], "O67": [1.79, 3.14, 1.13], "O71": [4.15, 4.28, 0.88], "Si75": [1.47, 6.78, 0.05], "Si76": [10.93, 9.11, 1.17], "Si82": [10.32, 9.1, 4.02], "Si88": [8.68, 7.52, 2.19], "Si102": [1.54, 5.89, 3.11], "Si104": [2.76, 4.28, 1.65]}}, {"charge": "0", "unpaired_electrons": 1, "carriers": "on or beside the defect", "lowest_of_the_charges_tried_at_fermi_levels": "above 4.79 eV and below 4.95 eV", "formation_energy_in_hse06_ev": 6.7, "formation_energy_in_r2scan_ev": 6.76, "bonds_of_the_added_H": "Si at 1.47 Å", "atoms_with_most_spin": [{"atom": "Si105", "spin": 0.57, "from_the_added_atom_angstrom": 2.4, "bonds": "O at 1.64, O at 1.64, O at 1.67 Å"}, {"atom": "H108", "spin": 0.12}], "other_minima": [{"uncorrected_energy_over_this_in_hse06_ev": -0.36, "unpaired_electrons": 1, "carriers": "some trapped elsewhere in the film"}], "unpaired_electrons_tried_in_either_method": [1], "starts": {"HSE06": 2, "r²SCAN": 19}, "largest_force_ev_per_angstrom": 0.045, "relaxed_positions_of_atoms_that_moved_over_0.15_angstrom": {"O2": [6.31, 11.87, 7.21], "O4": [9.61, 1.79, 4.41], "O7": [5.9, 9.31, 3.13], "O13": [6.07, 2.03, 5.77], "O18": [8.06, 3.63, 5.55], "O26": [10.83, 4.2, 1.29], "O29": [9.55, 4.23, 3.57], "O34": [6.65, 11.21, 4.65], "O41": [4.68, 0.05, 3.06], "O48": [8.31, 0.57, 6.32], "O53": [3.79, 2.49, 2.89], "O60": [5.65, 11.3, 9.71], "O61": [9.99, 10.75, 4.18], "O67": [1.82, 3.25, 1.28], "O68": [5.52, 4.56, 5.44], "Si81": [9.63, 0.49, 5.37], "Si87": [6.79, 11.17, 8.58], "Si92": [5.39, 10.65, 3.83], "Si96": [6.71, 0.61, 6.2], "Si105": [5.14, 1.59, 2.69], "Si106": [6.55, 3.39, 5.03], "H108": [6.59, 3.33, 3.56]}}, {"charge": "−1", "unpaired_electrons": 0, "carriers": "on or beside the defect", "lowest_of_the_charges_tried_at_fermi_levels": "above 4.95 eV", "formation_energy_in_hse06_ev": 11.66, "formation_energy_in_r2scan_ev": 10.94, "correction_included_in_hse06_ev": 0.45, "bonds_of_the_added_H": "Si at 1.53 Å", "shortest_new_or_shortened_unbridged_contacts_between_the_films_cations": ["Si105–Si106 at 2.41 Å"], "unpaired_electrons_tried_in_either_method": [0, 2], "starts": {"HSE06": 1, "r²SCAN": 26}, "largest_force_ev_per_angstrom": 0.03, "relaxed_positions_of_atoms_that_moved_over_0.15_angstrom": {"O2": [6.29, 11.89, 7.39], "O13": [6.07, 2.09, 6.05], "O18": [7.86, 3.58, 5.08], "O34": [6.65, 11.16, 4.89], "O36": [5.99, 2.35, 1.32], "O41": [4.77, 0.39, 3.39], "O53": [4.0, 2.6, 2.83], "O67": [1.87, 3.22, 1.29], "Si104": [3.24, 3.72, 2.02], "Si105": [5.58, 1.84, 2.92], "Si106": [6.27, 3.17, 4.81], "H108": [6.92, 1.11, 2.98]}}], "notes_on_the_results": {"warnings": ["HSE06 often shares a hole between two O in silica, as at five of our six sites of Al there, where spin resonance finds it on one."]}}